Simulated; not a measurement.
{"formula": "HfTaNb2", "space_group": "P4/mmm", "property": "relaxed structure and formation energy", "method": {"name": "r²SCAN", "program": "dft", "known_error": "On alloys and other crystals with few anions or none in our tests, it missed measured formation enthalpies by 0.05 eV per atom and volumes by 1.5% on average. Its competing phases and elements may have used any of our builds. Put on one zero, their energies agreed within 0.13 meV per atom in nine of ten, but about one magnetic run in fifty ended in another state."}, "notes": ["A learned potential took the relaxation's first steps, and DFT finished it. No distortion of lower symmetry was looked for, except any that an order of spins or orbitals brings, so the crystal may be unstable against one.", "The values with spin–orbit coupling rest on a further run, with no atom moved. All the others leave it out.", "The hull is built from a list of measured and predicted phases of these elements, in the same method. Most of those were relaxed by a learned potential and then loosely by DFT, which in a few left the potential's cell as it was.", "In our tests the cohesive energies of 22 transition metals missed by 0.4 eV per atom on average, and a compound carries its elements' errors in proportion.", "The states at the Fermi level are averaged over about 0.1 eV.", "The formation energy is relative to hcp Hf, bcc Ta and bcc Nb.", "Our list of phases has no other structure of this formula, so none was compared."], "structure": {"cell": {"a": 3.335, "c": 6.854}, "sites": [["Hf", "1a", 0, 0, 0], ["Ta", "1b", 0, 0, 0.5], ["Nb", "2h", 0.5, 0.5, 0.271]], "relaxed_in": "r²SCAN", "before_relaxation": {"source": "a calculated one from the Alexandria database", "space_group": "P4/mmm", "cell": {"a": 3.349, "c": 6.848}, "sites": [["Hf", "1a", 0, 0, 0], ["Ta", "1b", 0, 0, 0.5], ["Nb", "2h", 0.5, 0.5, 0.2701]]}}, "values": {"formation_energy_eV_per_atom": 0.064, "energy_above_hull_meV_per_atom": 68, "cohesive_energy_eV_per_atom": 6.73, "band_gap_eV": 0.0, "states_at_fermi_level_per_eV_per_atom": 1.48, "unenhanced_sommerfeld_coefficient_mJ_per_K2_per_mol_of_atoms": 3.48, "density_g_per_cm3": 11.88, "volume_Å3_per_atom": 19.06, "magnetic_order": "none", "formation_energy_with_spin_orbit_eV_per_atom": 0.061, "band_gap_with_spin_orbit_eV": 0.0, "states_at_fermi_level_with_spin_orbit_per_eV_per_atom": 1.47, "dimensions_of_bonding": 3, "is_polar": false, "nearest_neighbours_Å": {"Ta–Nb": 2.83, "Hf–Nb": 3.0}, "neighbours": {"Hf": "8 Nb at 3.00 Å, 4 Hf at 3.34 Å and 2 Ta at 3.43 Å", "Ta": "8 Nb at 2.83 Å, 4 Ta at 3.34 Å and 2 Hf at 3.43 Å", "Nb": "4 Ta at 2.83 Å, 4 Hf at 3.00 Å and 5 Nb (1 at 3.14 and 4 at 3.34 Å)"}, "lowest_mixture_of_other_formulas": [{"formula": "Ta2Nb3", "space_group": "C2/m", "share_of_atoms": 0.515, "formation_energy_eV_per_atom": -0.005, "structure_is_by_analogy": true}, {"formula": "Hf", "share_of_atoms": 0.25}, {"formula": "Ta3Nb13", "space_group": "Amm2", "share_of_atoms": 0.235, "formation_energy_eV_per_atom": -0.003, "structure_is_from": "Alexandria"}], "energy_above_that_mixture_meV_per_atom": 68}, "notes_on_the_results": {"notes": ["No lower state came from starting with parallel or opposed spins."]}, "run_times": {"relaxation_and_ground_state": ["The learned potential PET-MAD, first guess at the structure, which DFT may not use (4 atoms): 14 s on 4 vCPUs (AMD EPYC).", "r²SCAN single point, 17 runs: from 4 s (4 atoms, 432 k-points, spin-polarised, light settings) to 11 s (8 atoms, 256 k-points, spin-polarised, light settings) on 4 vCPUs (AMD EPYC), summing to 2.1 min.", "r²SCAN relaxation (4 atoms, 486 k-points, 4 steps): 6 s on 4 vCPUs (AMD EPYC).", "r²SCAN relaxation (4 atoms, 2,744 k-points, 5 steps): 11 s on 16 vCPUs (AMD EPYC).", "r²SCAN single point with band energies (4 atoms, 576 k-points, bands at 270 k-points): 6 s on 4 vCPUs (AMD EPYC).", "r²SCAN single point with density of states (4 atoms, 1,728 k-points): 18 s on 4 vCPUs (AMD EPYC).", "r²SCAN+SOC single point with density of states (4 atoms, 1,728 k-points): 14 s on 16 vCPUs (AMD EPYC).", "Together these used 18 vCPU-minutes."]}}